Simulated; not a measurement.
{"formula": "NiRh2Se4", "space_group": "C2/m", "property": "magnetic ground state among collinear orders", "method": {"name": "r²SCAN", "program": "dft", "known_error": "On metals of V to Ni other than oxides and halides in our tests, it told rightly whether a magnet has a net moment or is an antiferromagnet in 82 of 96, made strong magnets' net moments 14% too large on average, and gave moments to 13 of 22 that have no magnetic order."}, "notes": ["The moments are spins alone, and a site's is that within a sphere whose radius is about 0.4 of its atom's shortest bond.", "A label such as Se2 counts that element's sites, in the structure's order.", "A real form can lie above another if it is made at high pressure or temperature. DFT can also misrank two forms, as r²SCAN puts rutile above anatase, and hcp Co above bcc.", "Without a U, r²SCAN can turn an insulating sulfide or selenide with moments into a metal, as r²SCAN did GaV₄S₈ in our tests, though most such metals had no gap in HSE06 either.", "r²SCAN can give a metal moments that are too large, or that the real one lacks, and can choose the wrong order."], "caution": "Some of these results are doubtful; see the notes after them.", "values": {"magnetic_order": "antiferromagnetic", "kind_of_order_is_decided_in_this_method": true, "net_moment_μB_per_formula_unit": 0.0, "site_moments_μB": {"Ni": [1.06, -1.06], "Rh": [0.04, -0.04], "Se2": [0.03, -0.03]}, "list_of_orders": [{"order": "the ground state's order (spins opposed in none of the Ni–Ni pairs at 3.68 Å, none at 6.40 Å and all at 6.51 Å)", "energy_meV_per_magnetic_atom": -47}, {"order": "spins opposed in all of the Ni–Ni pairs at 3.68 Å, all at 6.40 Å and half at 6.51 Å", "energy_meV_per_magnetic_atom": -35}, {"order": "spins opposed in all of the Ni–Ni pairs at 3.68 Å, none at 6.40 Å and half at 6.51 Å", "energy_meV_per_magnetic_atom": -31}, {"order": "spins opposed in none of the Ni–Ni pairs at 3.68 Å, all at 6.40 Å and none at 6.51 Å", "energy_meV_per_magnetic_atom": -25}, {"order": "parallel spins", "energy_meV_per_magnetic_atom": 0}]}, "structure": {"cell": {"a": 12.594, "b": 3.684, "c": 6.402, "beta": 119.88}, "sites": [["Ni", "2a", 0, 0, 0], ["Rh", "4i", 0.2603, 0, 0.2732], ["Se", "4i", 0.1262, 0, 0.4542], ["Se", "4i", 0.3699, 0, 0.0309]], "relaxed_in": "r²SCAN", "starting_structure": "a measured one from the Crystallography Open Database"}, "ground_state": {"method": "r²SCAN", "program": "dft", "energy_above_hull_meV_per_atom": 49}, "notes_on_the_results": {"notes": ["By their coarse meshes of k-points, the list's energies can be several meV off.", "The crystal lies 49 meV per atom above another structure of this formula, one built by analogy with a form of NiRh₂S₄, in space group Fd-3m.", "Spins are parallel out to 6.40 Å, and opposed in all of the Ni–Ni pairs at 6.56 Å and in all at 6.62 Å. The spins form alternating (100) layers, 5.5 Å apart.", "This is the lowest state found from eight collinear starts. The list's distances and energies, per Ni, are from rougher runs with fewer k-points, on the structure relaxed from parallel spins. With the two compared states relaxed and with the full k-points, this state lies 51 meV per Ni below parallel spins. The list leaves out further states, from −25 up.", "By our own fit to the orders' energies, the Ni–Ni pairs at 3.68 Å favour opposed spins, yet this order has them parallel. So a non-collinear order, which this search leaves out, is likely to be lower."]}}